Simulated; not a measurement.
{"material": "amorphous Hf₂Y₂O₇ on GaN", "family": "amorphous insulators on GaN and silicon carbide", "design": {"channel": "GaN", "host": "Y", "guest": "Hf", "share": 0.5, "nitrogen": 0}, "what": "one periodic stack of amorphous Hf₂Y₂O₇ and GaN(0001), with two interfaces", "formula": "Ga120Hf18Y18H18N120O72", "method": "Quenched from the melt with the learned potential PET-MAD, and partly relaxed in r²SCAN with the channel's inner planes held. The barriers use this stack's line-up, HSE06 edges for the channel, and dielectric-dependent PBE0 edges for the vibrating glass. The channel is two mirrored halves, whose backs are capped with hydrogen and face each other across a gap.", "check_against_measurements": {"summary": "Barriers for holes were compared with 18 photoemission values from three groups, mostly of simple oxides on GaN. A change of insulator within one group's values was 0.63 eV off, against 1.03 eV for predicting no change, but among the metal oxides alone it was hardly better than predicting no change. Barriers for electrons failed the same check (1.6 eV off, no better than no change), and oxynitrides, the interface's own dipole and the other properties are unchecked.", "properties": {"barrier for holes": {"bar": "missed, with an error in a change of 0.63 eV, where 0.5 was allowed and predicting no change gives 1.03", "least_change_taken_as_resolved": "0.65 eV"}}, "failed": {"barrier for electrons": "an error in a change of 1.63 eV, against a bar of 0.50 and 1.60 for predicting no change"}}, "known_limit": "Against 12 measured cases on GaN and SiC, ten of this method's conduction edges were within about 0.8 eV, as often high as low. MgO's was about 3 eV too low, and that of an oxide of Al and Ti 1.5 eV too high. So a change in the barrier for electrons between insulators was no better than predicting none.", "caveats": ["By our own rule, a cell is partly crystallised if its cations' strongest Bragg peak is over half a perfect crystal's. Glassy ones have 0.15 to 0.4 of it, and some lie between.", "The hybrid's gaps of these glasses can miss those of real films by about 2 eV either way. Silica's is 9.9 eV against a measured 8.9 (Afanas'ev and Stesmans, 2000), and MgO's barriers on GaN are 2.3 eV for holes and 0.1 for electrons, against a measured 1.2 and 2.8 (Supardan and colleagues, 2019)."], "against_photoemission": "This very pair wasn't compared. In the check's HfO₂ on GaN, the barrier for holes is 0.31 eV above the median of 2 series of measurements (whose values span 1.3 eV). This design may miss by another amount.", "quench_ps": 13.8, "partly_crystallised": false, "strongest_bragg_peak_of_the_cations": 0.465, "barriers_ev": {"electrons": 1.505, "holes": 1.525}, "r2scan_gap_at_one_k_point_ev": 2.42, "largest_force_left_ev_angstrom": 0.084, "structure_from_learned_potential": {"lattice_angstrom": [[9.567, 5.524, 0.0], [-9.567, 5.524, 0.0], [0.0, 0.0, 44.706]], "sites_fractional": [["Ga", 0.9964, 0.4953, 0.6275], ["Ga", 0.1599, 0.8301, 0.6283], ["Ga", 0.9987, 0.9963, 0.6262], ["Ga", 0.1617, 0.3272, 0.6265], ["Ga", 0.33, 0.6637, 0.6289], ["Ga", 0.3279, 0.163, 0.6275], ["Ga", 0.4987, 0.5037, 0.6282], ["Ga", 0.6721, 0.8408, 0.6298], ["Ga", 0.4924, 0.9943, 0.627], ["Ga", 0.6594, 0.333, 0.628], ["Ga", 0.8291, 0.6617, 0.6274], ["Ga", 0.8292, 0.1702, 0.6249], ["N", 0.1642, 0.6658, 0.614], ["N", 0.3271, 0.9959, 0.6135], ["N", 0.1642, 0.1635, 0.6124], ["N", 0.3293, 0.4985, 0.614], ["N", 0.4989, 0.8298, 0.6147], ["N", 0.493, 0.3331, 0.6135], ["N", 0.6658, 0.6703, 0.6138], ["N", 0.8346, 0.0034, 0.6129], ["N", 0.6568, 0.1636, 0.613], ["N", 0.8296, 0.4947, 0.6133], ["N", 0.9959, 0.8284, 0.613], ["N", 0.9989, 0.3333, 0.6119], ["Ga", 0.1666, 0.6667, 0.57], ["Ga", 0.3324, 0.9995, 0.5696], ["Ga", 0.1666, 0.1664, 0.5691], ["Ga", 0.3332, 0.5001, 0.57], ["Ga", 0.5003, 0.8324, 0.5702], ["Ga", 0.4991, 0.3335, 0.5699], ["Ga", 0.6666, 0.6675, 0.5701], ["Ga", 0.8333, 0.9999, 0.5694], ["Ga", 0.665, 0.1665, 0.5694], ["Ga", 0.8329, 0.4991, 0.5697], ["Ga", 0.9996, 0.8324, 0.5694], ["Ga", 0.0002, 0.3338, 0.5689], ["N", 0.0, 0.5, 0.5552], ["N", 0.1667, 0.8333, 0.5552], ["N", 0.0, 0.0, 0.5552], ["N", 0.1667, 0.3333, 0.5552], ["N", 0.3333, 0.6667, 0.5552], ["N", 0.3333, 0.1667, 0.5552], ["N", 0.5, 0.5, 0.5552], ["N", 0.6667, 0.8333, 0.5552], ["N", 0.5, 0.0, 0.5552], ["N", 0.6667, 0.3333, 0.5552], ["N", 0.8333, 0.6667, 0.5552], ["N", 0.8333, 0.1667, 0.5552], ["Ga", 0.0, 0.5, 0.5114], ["Ga", 0.1667, 0.8333, 0.5114], ["Ga", 0.0, 0.0, 0.5114], ["Ga", 0.1667, 0.3333, 0.5114], ["Ga", 0.3333, 0.6667, 0.5114], ["Ga", 0.3333, 0.1667, 0.5114], ["Ga", 0.5, 0.5, 0.5114], ["Ga", 0.6667, 0.8333, 0.5114], ["Ga", 0.5, 0.0, 0.5114], ["Ga", 0.6667, 0.3333, 0.5114], ["Ga", 0.8333, 0.6667, 0.5114], ["Ga", 0.8333, 0.1667, 0.5114], ["N", 0.1667, 0.6667, 0.4971], ["N", 0.3333, 1.0, 0.4971], ["N", 0.1667, 0.1667, 0.4971], ["N", 0.3333, 0.5, 0.4971], ["N", 0.5, 0.8333, 0.4971], ["N", 0.5, 0.3333, 0.4971], ["N", 0.6667, 0.6667, 0.4971], ["N", 0.8333, 1.0, 0.4971], ["N", 0.6667, 0.1667, 0.4971], ["N", 0.8333, 0.5, 0.4971], ["N", 0.0, 0.8333, 0.4971], ["N", 1.0, 0.3333, 0.4971], ["Ga", 0.1667, 0.6667, 0.4533], ["Ga", 0.3333, 1.0, 0.4533], ["Ga", 0.1667, 0.1667, 0.4533], ["Ga", 0.3333, 0.5, 0.4533], ["Ga", 0.5, 0.8333, 0.4533], ["Ga", 0.5, 0.3333, 0.4533], ["Ga", 0.6667, 0.6667, 0.4533], ["Ga", 0.8333, 1.0, 0.4533], ["Ga", 0.6667, 0.1667, 0.4533], ["Ga", 0.8333, 0.5, 0.4533], ["Ga", 0.0, 0.8333, 0.4533], ["Ga", 1.0, 0.3333, 0.4533], ["N", 0.0, 0.5, 0.439], ["N", 0.1667, 0.8333, 0.439], ["N", 0.0, 0.0, 0.439], ["N", 0.1667, 0.3333, 0.439], ["N", 0.3333, 0.6667, 0.439], ["N", 0.3333, 0.1667, 0.439], ["N", 0.5, 0.5, 0.439], ["N", 0.6667, 0.8333, 0.439], ["N", 0.5, 0.0, 0.439], ["N", 0.6667, 0.3333, 0.439], ["N", 0.8333, 0.6667, 0.439], ["N", 0.8333, 0.1667, 0.439], ["Ga", 0.0, 0.5, 0.3952], ["Ga", 0.1667, 0.8333, 0.3952], ["Ga", 0.0, 0.0, 0.3952], ["Ga", 0.1667, 0.3333, 0.3952], ["Ga", 0.3333, 0.6667, 0.3952], ["Ga", 0.3333, 0.1667, 0.3952], ["Ga", 0.5, 0.5, 0.3952], ["Ga", 0.6667, 0.8333, 0.3952], ["Ga", 0.5, 0.0, 0.3952], ["Ga", 0.6667, 0.3333, 0.3952], ["Ga", 0.8333, 0.6667, 0.3952], ["Ga", 0.8333, 0.1667, 0.3952], ["N", 0.1667, 0.6667, 0.3809], ["N", 0.3333, 1.0, 0.3809], ["N", 0.1667, 0.1667, 0.3809], ["N", 0.3333, 0.5, 0.3809], ["N", 0.5, 0.8333, 0.3809], ["N", 0.5, 0.3333, 0.3809], ["N", 0.6667, 0.6667, 0.3809], ["N", 0.8333, 1.0, 0.3809], ["N", 0.6667, 0.1667, 0.3809], ["N", 0.8333, 0.5, 0.3809], ["N", 0.0, 0.8333, 0.3809], ["N", 1.0, 0.3333, 0.3809], ["H", 0.3333, 1.0, 0.3581], ["H", 0.1667, 0.1667, 0.3581], ["H", 0.3333, 0.5, 0.3581], ["H", 0.5, 0.8333, 0.3581], ["H", 0.6667, 0.6667, 0.3581], ["H", 0.6667, 0.1667, 0.3581], ["H", 0.8333, 0.5, 0.3581], ["H", 0.0, 0.8333, 0.3581], ["H", 1.0, 0.3333, 0.3581], ["Ga", 0.0011, 0.4978, 0.0026], ["Ga", 0.1683, 0.8338, 0.9995], ["Ga", 0.0011, 0.9946, 0.9982], ["Ga", 0.1675, 0.3341, 0.0002], ["Ga", 0.3303, 0.6652, 0.0004], ["Ga", 0.3355, 0.1707, 0.001], ["Ga", 0.5011, 0.5015, 0.0014], ["Ga", 0.6714, 0.8325, 0.9998], ["Ga", 0.4994, 0.9958, 0.0003], ["Ga", 0.6628, 0.3291, 0.0007], ["Ga", 0.8328, 0.6666, 0.0005], ["Ga", 0.8256, 0.1653, 0.9976], ["N", 0.1664, 0.668, 0.015], ["N", 0.3355, 0.002, 0.0142], ["N", 0.164, 0.1648, 0.0138], ["N", 0.3314, 0.4996, 0.0149], ["N", 0.5014, 0.8291, 0.014], ["N", 0.5006, 0.3344, 0.0154], ["N", 0.6681, 0.6671, 0.0151], ["N", 0.8363, 0.0022, 0.0127], ["N", 0.6642, 0.1635, 0.015], ["N", 0.8319, 0.4983, 0.0142], ["N", 0.0006, 0.8318, 0.0144], ["N", 0.9968, 0.3271, 0.0142], ["Ga", 0.1671, 0.6676, 0.0584], ["Ga", 0.3339, 0.0003, 0.0579], ["Ga", 0.1658, 0.1661, 0.0577], ["Ga", 0.3329, 0.5, 0.0582], ["Ga", 0.5005, 0.8327, 0.0578], ["Ga", 0.5002, 0.3333, 0.0585], ["Ga", 0.667, 0.667, 0.0584], ["Ga", 0.8343, 0.001, 0.057], ["Ga", 0.6669, 0.1661, 0.0581], ["Ga", 0.8328, 0.4999, 0.058], ["Ga", 0.0004, 0.8336, 0.0579], ["Ga", 0.9992, 0.3314, 0.0579], ["N", 0.0, 0.5, 0.0724], ["N", 0.1667, 0.8333, 0.0724], ["N", 0.0, 0.0, 0.0724], ["N", 0.1667, 0.3333, 0.0724], ["N", 0.3333, 0.6667, 0.0724], ["N", 0.3333, 0.1667, 0.0724], ["N", 0.5, 0.5, 0.0724], ["N", 0.6667, 0.8333, 0.0724], ["N", 0.5, 0.0, 0.0724], ["N", 0.6667, 0.3333, 0.0724], ["N", 0.8333, 0.6667, 0.0724], ["N", 0.8333, 0.1667, 0.0724], ["Ga", 0.0, 0.5, 0.1162], ["Ga", 0.1667, 0.8333, 0.1162], ["Ga", 0.0, 0.0, 0.1162], ["Ga", 0.1667, 0.3333, 0.1162], ["Ga", 0.3333, 0.6667, 0.1162], ["Ga", 0.3333, 0.1667, 0.1162], ["Ga", 0.5, 0.5, 0.1162], ["Ga", 0.6667, 0.8333, 0.1162], ["Ga", 0.5, 0.0, 0.1162], ["Ga", 0.6667, 0.3333, 0.1162], ["Ga", 0.8333, 0.6667, 0.1162], ["Ga", 0.8333, 0.1667, 0.1162], ["N", 0.1667, 0.6667, 0.1305], ["N", 0.3333, 1.0, 0.1305], ["N", 0.1667, 0.1667, 0.1305], ["N", 0.3333, 0.5, 0.1305], ["N", 0.5, 0.8333, 0.1305], ["N", 0.5, 0.3333, 0.1305], ["N", 0.6667, 0.6667, 0.1305], ["N", 0.8333, 1.0, 0.1305], ["N", 0.6667, 0.1667, 0.1305], ["N", 0.8333, 0.5, 0.1305], ["N", 0.0, 0.8333, 0.1305], ["N", 1.0, 0.3333, 0.1305], ["Ga", 0.1667, 0.6667, 0.1743], ["Ga", 0.3333, 1.0, 0.1743], ["Ga", 0.1667, 0.1667, 0.1743], ["Ga", 0.3333, 0.5, 0.1743], ["Ga", 0.5, 0.8333, 0.1743], ["Ga", 0.5, 0.3333, 0.1743], ["Ga", 0.6667, 0.6667, 0.1743], ["Ga", 0.8333, 1.0, 0.1743], ["Ga", 0.6667, 0.1667, 0.1743], ["Ga", 0.8333, 0.5, 0.1743], ["Ga", 0.0, 0.8333, 0.1743], ["Ga", 1.0, 0.3333, 0.1743], ["N", 0.0, 0.5, 0.1886], ["N", 0.1667, 0.8333, 0.1886], ["N", 0.0, 0.0, 0.1886], ["N", 0.1667, 0.3333, 0.1886], ["N", 0.3333, 0.6667, 0.1886], ["N", 0.3333, 0.1667, 0.1886], ["N", 0.5, 0.5, 0.1886], ["N", 0.6667, 0.8333, 0.1886], ["N", 0.5, 0.0, 0.1886], ["N", 0.6667, 0.3333, 0.1886], ["N", 0.8333, 0.6667, 0.1886], ["N", 0.8333, 0.1667, 0.1886], ["Ga", 0.0, 0.5, 0.2324], ["Ga", 0.1667, 0.8333, 0.2324], ["Ga", 0.0, 0.0, 0.2324], ["Ga", 0.1667, 0.3333, 0.2324], ["Ga", 0.3333, 0.6667, 0.2324], ["Ga", 0.3333, 0.1667, 0.2324], ["Ga", 0.5, 0.5, 0.2324], ["Ga", 0.6667, 0.8333, 0.2324], ["Ga", 0.5, 0.0, 0.2324], ["Ga", 0.6667, 0.3333, 0.2324], ["Ga", 0.8333, 0.6667, 0.2324], ["Ga", 0.8333, 0.1667, 0.2324], ["N", 0.1667, 0.6667, 0.2467], ["N", 0.3333, 1.0, 0.2467], ["N", 0.1667, 0.1667, 0.2467], ["N", 0.3333, 0.5, 0.2467], ["N", 0.5, 0.8333, 0.2467], ["N", 0.5, 0.3333, 0.2467], ["N", 0.6667, 0.6667, 0.2467], ["N", 0.8333, 1.0, 0.2467], ["N", 0.6667, 0.1667, 0.2467], ["N", 0.8333, 0.5, 0.2467], ["N", 0.0, 0.8333, 0.2467], ["N", 1.0, 0.3333, 0.2467], ["H", 0.3333, 1.0, 0.2695], ["H", 0.1667, 0.1667, 0.2695], ["H", 0.3333, 0.5, 0.2695], ["H", 0.5, 0.8333, 0.2695], ["H", 0.6667, 0.6667, 0.2695], ["H", 0.6667, 0.1667, 0.2695], ["H", 0.8333, 0.5, 0.2695], ["H", 0.0, 0.8333, 0.2695], ["H", 1.0, 0.3333, 0.2695], ["O", 0.69, 0.8265, 0.958], ["O", 0.7908, 0.6167, 0.7848], ["Hf", 0.0403, 0.7119, 0.8757], ["O", 0.5915, 0.7418, 0.7338], ["O", 0.8708, 0.7379, 0.7251], ["O", 0.2442, 0.7875, 0.8617], ["Y", 0.3949, 0.0845, 0.7536], ["O", 0.5708, 0.2225, 0.8503], ["Y", 0.9836, 0.158, 0.9342], ["O", 0.8182, 0.1871, 0.6654], ["O", 0.2877, 0.46, 0.7248], ["O", 0.8445, 0.6482, 0.8997], ["O", 0.49, 0.2391, 0.7906], ["Y", 0.6808, 0.6923, 0.6947], ["O", 0.8948, 0.9785, 0.9018], ["O", 0.0201, 0.3011, 0.7227], ["O", 0.1571, 0.8332, 0.6712], ["Y", 0.6414, 0.1563, 0.6916], ["O", 0.6365, 0.7368, 0.9015], ["O", 0.3442, 0.5347, 0.912], ["O", 0.1274, 0.1142, 0.7872], ["O", 0.2821, 0.5243, 0.8528], ["O", 0.6622, 0.3145, 0.9599], ["Y", 0.9433, 0.605, 0.7], ["Hf", 0.084, 0.0614, 0.8712], ["O", 0.7544, 0.0896, 0.7257], ["O", 0.6515, 0.1255, 0.7713], ["O", 0.6065, 0.9933, 0.9009], ["O", 0.2557, 0.0972, 0.849], ["O", 0.0276, 0.0512, 0.727], ["Y", 0.3447, 0.2814, 0.8185], ["O", 0.0687, 0.5876, 0.9057], ["O", 0.2885, 0.1907, 0.7286], ["Hf", 0.1603, 0.511, 0.9325], ["O", 0.4098, 0.7059, 0.7785], ["O", 0.5163, 0.9817, 0.9597], ["O", 0.1858, 0.8639, 0.9594], ["Y", 0.4613, 0.3349, 0.6956], ["O", 0.0112, 0.9924, 0.6676], ["Hf", 0.8119, 0.7916, 0.9276], ["Y", 0.2212, 0.7295, 0.7616], ["O", 0.9916, 0.2492, 0.7792], ["O", 0.8241, 0.6448, 0.6681], ["O", 0.5386, 0.7509, 0.8492], ["Y", 0.6638, 0.4079, 0.7623], ["O", 0.2171, 0.9117, 0.7249], ["Y", 0.0578, 0.3979, 0.8594], ["Y", 0.3857, 0.0165, 0.8659], ["Y", 0.8467, 0.497, 0.9358], ["O", 0.7862, 0.1147, 0.8302], ["O", 0.8383, 0.4191, 0.7322], ["Y", 0.5096, 0.8022, 0.9336], ["O", 0.6285, 0.3208, 0.6687], ["O", 0.1445, 0.3137, 0.6677], ["O", 0.8067, 0.1619, 0.9555], ["Hf", 0.1573, 0.019, 0.698], ["O", 0.3268, 0.1929, 0.9598], ["O", 0.3227, 0.3884, 0.7788], ["O", 0.4741, 0.9697, 0.821], ["O", 0.8212, 0.9253, 0.781], ["Hf", 0.4672, 0.5692, 0.8729], ["O", 0.7301, 0.3225, 0.9044], ["O", 0.9193, 0.4948, 0.8512], ["O", 0.1565, 0.6366, 0.7187], ["O", 0.4688, 0.9734, 0.6695], ["O", 0.0446, 0.3357, 0.9045], ["Hf", 0.6425, 0.1659, 0.8154], ["O", 0.3082, 0.6579, 0.6715], ["Hf", 0.947, 0.5904, 0.8091], ["O", 0.5051, 0.4256, 0.8995], ["O", 0.1862, 0.1753, 0.9093], ["Hf", 0.1515, 0.2416, 0.7511], ["Hf", 0.438, 0.5609, 0.753], ["O", 0.3152, 0.6655, 0.9589], ["Y", 0.6739, 0.4271, 0.8707], ["O", 0.3098, 0.1479, 0.6695], ["Hf", 0.9512, 0.089, 0.8096], ["Hf", 0.3663, 0.3692, 0.9326], ["Y", 0.7187, 0.932, 0.8676], ["Hf", 0.2211, 0.0179, 0.9337], ["O", 0.1122, 0.9082, 0.8949], ["O", 0.7111, 0.874, 0.6705], ["O", 0.9743, 0.7397, 0.8369], ["Y", 0.6138, 0.9109, 0.7599], ["O", 0.4939, 0.4988, 0.9612], ["O", 0.5499, 0.2308, 0.7261], ["O", 0.1735, 0.3463, 0.9575], ["O", 0.0092, 0.4881, 0.9617], ["O", 0.0625, 0.7761, 0.7773], ["Hf", 0.1515, 0.4625, 0.693], ["Y", 0.9015, 0.0845, 0.6915], ["O", 0.0047, 0.9811, 0.9557], ["O", 0.0933, 0.2234, 0.8436], ["Hf", 0.3133, 0.8241, 0.6944], ["O", 0.9124, 0.9561, 0.844], ["O", 0.4262, 0.8973, 0.735], ["Y", 0.3479, 0.7221, 0.8279], ["O", 0.1324, 0.6015, 0.8027], ["O", 0.5142, 0.464, 0.8423], ["O", 0.5074, 0.5199, 0.6694], ["O", 0.4122, 0.081, 0.914], ["Hf", 0.9043, 0.8043, 0.766], ["O", 0.8308, 0.6671, 0.959], ["Hf", 0.8527, 0.2653, 0.7531], ["O", 0.5607, 0.492, 0.7339], ["O", 0.009, 0.4923, 0.6691], ["O", 0.8075, 0.3712, 0.7941], ["Hf", 0.6205, 0.1486, 0.9309]]}, "structure_after_r2scan": {"lattice_angstrom": [[9.567, 5.524, 0.0], [-9.567, 5.524, 0.0], [0.0, 0.0, 44.706]], "sites_fractional": [["Ga", 0.9977, 0.4973, 0.6277], ["Ga", 0.1613, 0.8317, 0.6283], ["Ga", 1.0, 0.9979, 0.6263], ["Ga", 0.1623, 0.3289, 0.6264], ["Ga", 0.3313, 0.6656, 0.6287], ["Ga", 0.3294, 0.1649, 0.6275], ["Ga", 0.5, 0.5054, 0.6282], ["Ga", 0.6736, 0.8426, 0.6296], ["Ga", 0.4935, 0.9958, 0.6268], ["Ga", 0.6605, 0.3338, 0.6281], ["Ga", 0.8304, 0.663, 0.6275], ["Ga", 0.8299, 0.1719, 0.6249], ["N", 0.1654, 0.6674, 0.614], ["N", 0.3282, 0.9976, 0.6135], ["N", 0.1654, 0.1652, 0.6125], ["N", 0.3303, 0.5, 0.6139], ["N", 0.5002, 0.8315, 0.6145], ["N", 0.4945, 0.3348, 0.6135], ["N", 0.6674, 0.6719, 0.6138], ["N", 0.8363, 0.0056, 0.6128], ["N", 0.6577, 0.1647, 0.6128], ["N", 0.8306, 0.4961, 0.6134], ["N", 0.997, 0.8299, 0.613], ["N", 0.9996, 0.3352, 0.612], ["Ga", 0.1666, 0.6669, 0.57], ["Ga", 0.3324, 0.9997, 0.5696], ["Ga", 0.1668, 0.1667, 0.5692], ["Ga", 0.3333, 0.5003, 0.57], ["Ga", 0.5005, 0.8327, 0.5702], ["Ga", 0.4992, 0.3337, 0.5699], ["Ga", 0.6669, 0.6678, 0.5701], ["Ga", 0.8336, 0.0003, 0.5694], ["Ga", 0.665, 0.1667, 0.5693], ["Ga", 0.8331, 0.4993, 0.5698], ["Ga", 0.9997, 0.8326, 0.5695], ["Ga", 0.0004, 0.3341, 0.569], ["N", 0.0, 0.5, 0.5552], ["N", 0.1667, 0.8333, 0.5552], ["N", 0.0, 0.0, 0.5552], ["N", 0.1667, 0.3333, 0.5552], ["N", 0.3333, 0.6667, 0.5552], ["N", 0.3333, 0.1667, 0.5552], ["N", 0.5, 0.5, 0.5552], ["N", 0.6667, 0.8333, 0.5552], ["N", 0.5, 0.0, 0.5552], ["N", 0.6667, 0.3333, 0.5552], ["N", 0.8333, 0.6667, 0.5552], ["N", 0.8333, 0.1667, 0.5552], ["Ga", 0.0, 0.5, 0.5114], ["Ga", 0.1667, 0.8333, 0.5114], ["Ga", 0.0, 0.0, 0.5114], ["Ga", 0.1667, 0.3333, 0.5114], ["Ga", 0.3333, 0.6667, 0.5114], ["Ga", 0.3333, 0.1667, 0.5114], ["Ga", 0.5, 0.5, 0.5114], ["Ga", 0.6667, 0.8333, 0.5114], ["Ga", 0.5, 0.0, 0.5114], ["Ga", 0.6667, 0.3333, 0.5114], ["Ga", 0.8333, 0.6667, 0.5114], ["Ga", 0.8333, 0.1667, 0.5114], ["N", 0.1667, 0.6667, 0.4971], ["N", 0.3333, 1.0, 0.4971], ["N", 0.1667, 0.1667, 0.4971], ["N", 0.3333, 0.5, 0.4971], ["N", 0.5, 0.8333, 0.4971], ["N", 0.5, 0.3333, 0.4971], ["N", 0.6667, 0.6667, 0.4971], ["N", 0.8333, 1.0, 0.4971], ["N", 0.6667, 0.1667, 0.4971], ["N", 0.8333, 0.5, 0.4971], ["N", 0.0, 0.8333, 0.4971], ["N", 1.0, 0.3333, 0.4971], ["Ga", 0.1667, 0.6667, 0.4533], ["Ga", 0.3333, 1.0, 0.4533], ["Ga", 0.1667, 0.1667, 0.4533], ["Ga", 0.3333, 0.5, 0.4533], ["Ga", 0.5, 0.8333, 0.4533], ["Ga", 0.5, 0.3333, 0.4533], ["Ga", 0.6667, 0.6667, 0.4533], ["Ga", 0.8333, 1.0, 0.4533], ["Ga", 0.6667, 0.1667, 0.4533], ["Ga", 0.8333, 0.5, 0.4533], ["Ga", 0.0, 0.8333, 0.4533], ["Ga", 1.0, 0.3333, 0.4533], ["N", 0.0, 0.5, 0.439], ["N", 0.1667, 0.8333, 0.439], ["N", 0.0, 0.0, 0.439], ["N", 0.1667, 0.3333, 0.439], ["N", 0.3333, 0.6667, 0.439], ["N", 0.3333, 0.1667, 0.439], ["N", 0.5, 0.5, 0.439], ["N", 0.6667, 0.8333, 0.439], ["N", 0.5, 0.0, 0.439], ["N", 0.6667, 0.3333, 0.439], ["N", 0.8333, 0.6667, 0.439], ["N", 0.8333, 0.1667, 0.439], ["Ga", 0.0, 0.5, 0.3952], ["Ga", 0.1667, 0.8333, 0.3952], ["Ga", 0.0, 0.0, 0.3952], ["Ga", 0.1667, 0.3333, 0.3952], ["Ga", 0.3333, 0.6667, 0.3952], ["Ga", 0.3333, 0.1667, 0.3952], ["Ga", 0.5, 0.5, 0.3952], ["Ga", 0.6667, 0.8333, 0.3952], ["Ga", 0.5, 0.0, 0.3952], ["Ga", 0.6667, 0.3333, 0.3952], ["Ga", 0.8333, 0.6667, 0.3952], ["Ga", 0.8333, 0.1667, 0.3952], ["N", 0.1667, 0.6667, 0.3809], ["N", 0.3333, 1.0, 0.3809], ["N", 0.1667, 0.1667, 0.3809], ["N", 0.3333, 0.5, 0.3809], ["N", 0.5, 0.8333, 0.3809], ["N", 0.5, 0.3333, 0.3809], ["N", 0.6667, 0.6667, 0.3809], ["N", 0.8333, 1.0, 0.3809], ["N", 0.6667, 0.1667, 0.3809], ["N", 0.8333, 0.5, 0.3809], ["N", 0.0, 0.8333, 0.3809], ["N", 1.0, 0.3333, 0.3809], ["H", 0.3333, 1.0, 0.3581], ["H", 0.1667, 0.1667, 0.3581], ["H", 0.3333, 0.5, 0.3581], ["H", 0.5, 0.8333, 0.3581], ["H", 0.6667, 0.6667, 0.3581], ["H", 0.6667, 0.1667, 0.3581], ["H", 0.8333, 0.5, 0.3581], ["H", 0.0, 0.8333, 0.3581], ["H", 1.0, 0.3333, 0.3581], ["Ga", 0.0029, 0.4984, 0.0024], ["Ga", 0.17, 0.8349, 0.9993], ["Ga", 0.0025, 0.9948, 0.9981], ["Ga", 0.1694, 0.3348, 0.0002], ["Ga", 0.3322, 0.666, 0.0004], ["Ga", 0.3371, 0.171, 0.0009], ["Ga", 0.5023, 0.5018, 0.0015], ["Ga", 0.6734, 0.8328, 0.9998], ["Ga", 0.5014, 0.9962, 0.0], ["Ga", 0.6643, 0.3293, 0.0006], ["Ga", 0.8345, 0.6667, 0.0005], ["Ga", 0.8277, 0.1657, 0.9976], ["N", 0.1682, 0.6689, 0.0149], ["N", 0.3374, 0.0027, 0.0141], ["N", 0.1657, 0.1651, 0.0136], ["N", 0.3328, 0.5002, 0.0149], ["N", 0.5035, 0.8298, 0.0139], ["N", 0.5021, 0.3348, 0.0152], ["N", 0.6698, 0.6673, 0.0151], ["N", 0.838, 0.0026, 0.0127], ["N", 0.6661, 0.1639, 0.0148], ["N", 0.8336, 0.4984, 0.0141], ["N", 0.0021, 0.8322, 0.0143], ["N", 0.9988, 0.3279, 0.0141], ["Ga", 0.1673, 0.6678, 0.0583], ["Ga", 0.3342, 0.0005, 0.0578], ["Ga", 0.166, 0.1662, 0.0576], ["Ga", 0.333, 0.5001, 0.0582], ["Ga", 0.5007, 0.8328, 0.0577], ["Ga", 0.5004, 0.3334, 0.0584], ["Ga", 0.6672, 0.6671, 0.0583], ["Ga", 0.8345, 0.0011, 0.057], ["Ga", 0.667, 0.1662, 0.058], ["Ga", 0.833, 0.4999, 0.058], ["Ga", 0.0005, 0.8336, 0.0578], ["Ga", 0.9994, 0.3314, 0.0578], ["N", 0.0, 0.5, 0.0724], ["N", 0.1667, 0.8333, 0.0724], ["N", 0.0, 0.0, 0.0724], ["N", 0.1667, 0.3333, 0.0724], ["N", 0.3333, 0.6667, 0.0724], ["N", 0.3333, 0.1667, 0.0724], ["N", 0.5, 0.5, 0.0724], ["N", 0.6667, 0.8333, 0.0724], ["N", 0.5, 0.0, 0.0724], ["N", 0.6667, 0.3333, 0.0724], ["N", 0.8333, 0.6667, 0.0724], ["N", 0.8333, 0.1667, 0.0724], ["Ga", 0.0, 0.5, 0.1162], ["Ga", 0.1667, 0.8333, 0.1162], ["Ga", 0.0, 0.0, 0.1162], ["Ga", 0.1667, 0.3333, 0.1162], ["Ga", 0.3333, 0.6667, 0.1162], ["Ga", 0.3333, 0.1667, 0.1162], ["Ga", 0.5, 0.5, 0.1162], ["Ga", 0.6667, 0.8333, 0.1162], ["Ga", 0.5, 0.0, 0.1162], ["Ga", 0.6667, 0.3333, 0.1162], ["Ga", 0.8333, 0.6667, 0.1162], ["Ga", 0.8333, 0.1667, 0.1162], ["N", 0.1667, 0.6667, 0.1305], ["N", 0.3333, 1.0, 0.1305], ["N", 0.1667, 0.1667, 0.1305], ["N", 0.3333, 0.5, 0.1305], ["N", 0.5, 0.8333, 0.1305], ["N", 0.5, 0.3333, 0.1305], ["N", 0.6667, 0.6667, 0.1305], ["N", 0.8333, 1.0, 0.1305], ["N", 0.6667, 0.1667, 0.1305], ["N", 0.8333, 0.5, 0.1305], ["N", 0.0, 0.8333, 0.1305], ["N", 1.0, 0.3333, 0.1305], ["Ga", 0.1667, 0.6667, 0.1743], ["Ga", 0.3333, 1.0, 0.1743], ["Ga", 0.1667, 0.1667, 0.1743], ["Ga", 0.3333, 0.5, 0.1743], ["Ga", 0.5, 0.8333, 0.1743], ["Ga", 0.5, 0.3333, 0.1743], ["Ga", 0.6667, 0.6667, 0.1743], ["Ga", 0.8333, 1.0, 0.1743], ["Ga", 0.6667, 0.1667, 0.1743], ["Ga", 0.8333, 0.5, 0.1743], ["Ga", 0.0, 0.8333, 0.1743], ["Ga", 1.0, 0.3333, 0.1743], ["N", 0.0, 0.5, 0.1886], ["N", 0.1667, 0.8333, 0.1886], ["N", 0.0, 0.0, 0.1886], ["N", 0.1667, 0.3333, 0.1886], ["N", 0.3333, 0.6667, 0.1886], ["N", 0.3333, 0.1667, 0.1886], ["N", 0.5, 0.5, 0.1886], ["N", 0.6667, 0.8333, 0.1886], ["N", 0.5, 0.0, 0.1886], ["N", 0.6667, 0.3333, 0.1886], ["N", 0.8333, 0.6667, 0.1886], ["N", 0.8333, 0.1667, 0.1886], ["Ga", 0.0, 0.5, 0.2324], ["Ga", 0.1667, 0.8333, 0.2324], ["Ga", 0.0, 0.0, 0.2324], ["Ga", 0.1667, 0.3333, 0.2324], ["Ga", 0.3333, 0.6667, 0.2324], ["Ga", 0.3333, 0.1667, 0.2324], ["Ga", 0.5, 0.5, 0.2324], ["Ga", 0.6667, 0.8333, 0.2324], ["Ga", 0.5, 0.0, 0.2324], ["Ga", 0.6667, 0.3333, 0.2324], ["Ga", 0.8333, 0.6667, 0.2324], ["Ga", 0.8333, 0.1667, 0.2324], ["N", 0.1667, 0.6667, 0.2467], ["N", 0.3333, 1.0, 0.2467], ["N", 0.1667, 0.1667, 0.2467], ["N", 0.3333, 0.5, 0.2467], ["N", 0.5, 0.8333, 0.2467], ["N", 0.5, 0.3333, 0.2467], ["N", 0.6667, 0.6667, 0.2467], ["N", 0.8333, 1.0, 0.2467], ["N", 0.6667, 0.1667, 0.2467], ["N", 0.8333, 0.5, 0.2467], ["N", 0.0, 0.8333, 0.2467], ["N", 1.0, 0.3333, 0.2467], ["H", 0.3333, 1.0, 0.2695], ["H", 0.1667, 0.1667, 0.2695], ["H", 0.3333, 0.5, 0.2695], ["H", 0.5, 0.8333, 0.2695], ["H", 0.6667, 0.6667, 0.2695], ["H", 0.6667, 0.1667, 0.2695], ["H", 0.8333, 0.5, 0.2695], ["H", 0.0, 0.8333, 0.2695], ["H", 1.0, 0.3333, 0.2695], ["O", 0.6945, 0.828, 0.958], ["O", 0.7931, 0.6198, 0.7852], ["Hf", 0.0464, 0.7143, 0.8755], ["O", 0.5961, 0.7479, 0.7333], ["O", 0.8738, 0.7436, 0.7253], ["O", 0.2509, 0.791, 0.8614], ["Y", 0.398, 0.0899, 0.7537], ["O", 0.5779, 0.2259, 0.8501], ["Y", 0.9882, 0.1598, 0.934], ["O", 0.8176, 0.1886, 0.6652], ["O", 0.2944, 0.4659, 0.7239], ["O", 0.8517, 0.6513, 0.8997], ["O", 0.4932, 0.2429, 0.7906], ["Y", 0.6844, 0.696, 0.6946], ["O", 0.9004, 0.9814, 0.9015], ["O", 0.0254, 0.309, 0.7228], ["O", 0.1597, 0.8355, 0.6711], ["Y", 0.6422, 0.156, 0.6921], ["O", 0.6429, 0.7388, 0.9015], ["O", 0.3489, 0.5376, 0.9118], ["O", 0.134, 0.1205, 0.7869], ["O", 0.2894, 0.5264, 0.8522], ["O", 0.6659, 0.3154, 0.9598], ["Y", 0.9489, 0.6127, 0.7004], ["Hf", 0.0912, 0.0645, 0.8708], ["O", 0.7608, 0.0953, 0.7256], ["O", 0.6578, 0.1314, 0.7712], ["O", 0.6128, 0.9946, 0.901], ["O", 0.2629, 0.1004, 0.8485], ["O", 0.0329, 0.0594, 0.7266], ["Y", 0.3473, 0.2864, 0.8186], ["O", 0.0757, 0.5895, 0.9052], ["O", 0.2929, 0.1955, 0.7282], ["Hf", 0.1646, 0.5128, 0.9327], ["O", 0.415, 0.7112, 0.778], ["O", 0.5203, 0.9824, 0.9595], ["O", 0.189, 0.8665, 0.9592], ["Y", 0.4669, 0.3389, 0.6956], ["O", 0.0146, 0.9962, 0.6675], ["Hf", 0.8187, 0.7948, 0.9278], ["Y", 0.2267, 0.7354, 0.7615], ["O", 0.996, 0.2535, 0.779], ["O", 0.8277, 0.6474, 0.6682], ["O", 0.5448, 0.7534, 0.8491], ["Y", 0.6667, 0.4116, 0.7626], ["O", 0.2206, 0.9157, 0.7247], ["Y", 0.0647, 0.4022, 0.8596], ["Y", 0.3933, 0.02, 0.8655], ["Y", 0.8509, 0.4982, 0.9355], ["O", 0.7943, 0.1203, 0.8304], ["O", 0.8432, 0.4265, 0.7326], ["Y", 0.5144, 0.8021, 0.9334], ["O", 0.629, 0.3192, 0.6685], ["O", 0.1425, 0.3165, 0.6675], ["O", 0.8113, 0.1631, 0.9555], ["Hf", 0.1606, 0.024, 0.6981], ["O", 0.3306, 0.1942, 0.9595], ["O", 0.3289, 0.3938, 0.7782], ["O", 0.4822, 0.9726, 0.8204], ["O", 0.8256, 0.9301, 0.781], ["Hf", 0.4734, 0.5724, 0.8729], ["O", 0.7348, 0.3236, 0.9042], ["O", 0.9271, 0.501, 0.8511], ["O", 0.1614, 0.641, 0.7187], ["O", 0.4704, 0.9761, 0.6691], ["O", 0.0494, 0.3373, 0.9044], ["Hf", 0.65, 0.1698, 0.8154], ["O", 0.3115, 0.6622, 0.6711], ["Hf", 0.9528, 0.5951, 0.809], ["O", 0.5104, 0.4277, 0.8997], ["O", 0.1913, 0.1776, 0.9092], ["Hf", 0.1562, 0.2473, 0.7511], ["Hf", 0.4428, 0.5658, 0.7524], ["O", 0.32, 0.6667, 0.959], ["Y", 0.6784, 0.4294, 0.8708], ["O", 0.3132, 0.1524, 0.6693], ["Hf", 0.957, 0.0941, 0.8096], ["Hf", 0.3699, 0.3708, 0.9325], ["Y", 0.7253, 0.934, 0.8676], ["Hf", 0.2269, 0.0198, 0.9332], ["O", 0.118, 0.9112, 0.8945], ["O", 0.7145, 0.8769, 0.6701], ["O", 0.9822, 0.7454, 0.8366], ["Y", 0.6184, 0.9159, 0.7599], ["O", 0.4948, 0.5005, 0.9613], ["O", 0.554, 0.235, 0.7264], ["O", 0.1767, 0.3476, 0.9575], ["O", 0.0132, 0.4906, 0.9615], ["O", 0.0642, 0.778, 0.7766], ["Hf", 0.1548, 0.4677, 0.6929], ["Y", 0.9064, 0.0911, 0.6913], ["O", 0.0065, 0.9814, 0.9556], ["O", 0.1015, 0.2277, 0.8434], ["Hf", 0.3162, 0.828, 0.6944], ["O", 0.92, 0.9604, 0.8435], ["O", 0.4315, 0.9041, 0.7346], ["Y", 0.3551, 0.7255, 0.8277], ["O", 0.1389, 0.6078, 0.8024], ["O", 0.5203, 0.4669, 0.8425], ["O", 0.5107, 0.5228, 0.6692], ["O", 0.4174, 0.0817, 0.9137], ["Hf", 0.9051, 0.8055, 0.7664], ["O", 0.834, 0.6674, 0.959], ["Hf", 0.8582, 0.2717, 0.753], ["O", 0.5674, 0.4982, 0.7335], ["O", 0.0117, 0.4976, 0.6692], ["O", 0.8124, 0.3757, 0.7943], ["Hf", 0.6254, 0.1493, 0.9307]]}, "definitions": "The barrier for holes is the channel's valence edge less the insulator's, and that for electrons is the insulator's conduction edge less the channel's. By our own rule, the glass's valence edge passes over one filled level for every 20 anions, which in oxides usually puts it 0.2 to 0.7 eV under the highest, and with nitrogen can put it further. Its conduction edge passes over up to as many empty levels that are spread over fewer than ten atoms.", "run_times": ["r²SCAN and HSE06 on the channel's crystal (4 atoms): 11 s on 16 vCPUs (Intel Xeon).", "melt, quench and vibrations of the glass with PET-MAD, 6 runs (99 atoms): 831 to 927 s each on 4 vCPUs (Intel Xeon).", "r²SCAN relaxation of the glass in the DFT code, 6 runs (99 atoms): 112 to 301 s each on 16 vCPUs (AMD EPYC, Intel Xeon).", "levels of the glass in the DFT code, once with HSE06 and twice with dielectric-dependent PBE0, 6 runs (99 atoms): 342 to 863 s each on 16 vCPUs (AMD EPYC, Intel Xeon).", "melt and quench of the insulator on the channel with PET-MAD, 10 runs (276 atoms): 702 to 2,111 s each on 16 vCPUs (AMD EPYC, Intel Xeon).", "r²SCAN relaxation of the stack in the DFT code, 10 runs (366 atoms): 474 to 1,576 s each on 16 vCPUs (AMD EPYC, Intel Xeon)."]}